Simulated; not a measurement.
{"series": "Ru(C6H6)(chd)* → Ru(cyclo[CH2CHCHCHCHCH])(C6H6)* + H* (chd is 1,3-cyclohexadiene, C6H8) (C6H6 is benzene, C6H6) on Ru(0001)", "what_changes": "the layer that covers the face", "about": "These values are gathered from the members' own records, and the series may have further members that aren't given here. A pair of members is compared in the methods that have both. The methods disagree on it if two put it in opposite orders, each by more than any stated margin, and it's otherwise too close to tell if one is within that margin. Signs are counted likewise. A percentage is null where the mean size is within the margin. Agreement between methods doesn't show that they're right.", "quantities": [{"quantity": "the top above the free molecule, in eV", "methods_and_checks": ["Plane-wave PAW DFT. rev-vdW-DF2 made the structures and vibrations, from starts that learned potentials proposed, and r²SCAN+rVV10, optB88-vdW and RPBE are single points on those structures. optB88-vdW is close kin to rev-vdW-DF2, so their agreement shows little. RPBE has no dispersion, so it binds large fragments too weakly, to the slab and to each other. A star marks what is adsorbed. Energies are electronic, with no zero-point energy unless they say so. PET-MAD ran with D3 dispersion. A covered cell keeps its whole layer, and no barrier to getting through that is counted. Against 15 barriers of small molecules on Ru, Rh, Ir and NiAl, derived from measurements (three are those of functionals that match molecular beams, one of them RPBE), the mean absolute error was 0.41 eV (46% of the mean size) in rev-vdW-DF2, 0.50 (55%) in r²SCAN+rVV10, 0.35 (39%) in optB88-vdW and 0.16 (18%) in RPBE. On average rev-vdW-DF2 put the 7 from the gas 0.56 eV (77%) too low, the 5 splittings on the surface 0.29 eV (31%) too low and the 3 recombinations 0.28 eV (22%) too high. In rev-vdW-DF2, 29 differences between them of over 0.2 eV (0.87 on average) were 58% off, and 86% had the right sign. So rev-vdW-DF2 missed our pass mark (0.2 eV and 25%, with differences under 50% off and 85% right in sign). RPBE met it. Trends between faces are barely tested. No measured case had a halogen, a precursor or a large ligand, or was on Mo or a silicide. That check is of clean faces. Among spectators only two values were checked, water's binding among O on Ru and CO's barrier to burning among O on Rh (with 0.44 of a layer, against the measured 0.5), and the mean absolute error was 0.18 eV (20% of the mean size) in rev-vdW-DF2, 0.33 (37%) in r²SCAN+rVV10, 0.18 (21%) in optB88-vdW and 0.27 (30%) in RPBE. These are too few for a pass."], "members": [{"member": "none", "r²SCAN+rVV10": -0.8, "RPBE": 1.16}, {"member": "chd*, 2 in the cell, or 1.3 a nm² (chd is 1,3-cyclohexadiene, C6H8)", "note": "Its own record lists doubts.", "rev-vdW-DF2": -0.26, "r²SCAN+rVV10": -0.45, "optB88-vdW": -0.38, "RPBE": 1.45}, {"member": "NH*, 6 in the cell, or 3.8 a nm²", "note": "Its own record lists doubts.", "rev-vdW-DF2": 0.04, "r²SCAN+rVV10": -0.2, "optB88-vdW": -0.02, "RPBE": 1.63}, {"member": "O*, 8 in the cell, or 5.0 a nm²", "note": "Its own record lists doubts.", "rev-vdW-DF2": -0.26, "r²SCAN+rVV10": -0.52, "optB88-vdW": -0.28, "RPBE": 1.59}, {"member": "CO*, 12 in the cell, or 7.5 a nm²", "note": "Its own record lists doubts.", "rev-vdW-DF2": -1.02, "r²SCAN+rVV10": -1.15, "optB88-vdW": -1.0, "RPBE": 1.35}, {"member": "H*, 12 in the cell, or 7.5 a nm²", "note": "Its own record lists doubts.", "rev-vdW-DF2": -0.37, "r²SCAN+rVV10": -0.63, "optB88-vdW": -0.4, "RPBE": 1.25}, {"member": "NH*, 12 in the cell, or 7.5 a nm²", "note": "Its own record lists doubts. ", "rev-vdW-DF2": 0.04, "r²SCAN+rVV10": -0.24, "optB88-vdW": -0.02, "RPBE": 1.8}, {"member": "O*, 12 in the cell, or 7.5 a nm²", "note": "Its own record lists doubts.", "rev-vdW-DF2": -0.15, "r²SCAN+rVV10": -0.39, "optB88-vdW": -0.25, "RPBE": 1.62}, {"member": "H*, 16 in the cell, or 10.1 a nm²", "note": "Its own record lists doubts.", "rev-vdW-DF2": -0.27, "r²SCAN+rVV10": -0.54, "optB88-vdW": -0.31, "RPBE": 1.37}]}]}